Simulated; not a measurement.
{"formula": "K2Y2USe6", "space_group": "C2/m", "property": "band gap", "method": {"name": "HSE06, without phonons or spin–orbit coupling", "program": "dft", "known_error": "We have no test on such magnets, and in our tests on four magnetic dioxides of actinides HSE06 missed the measured gap by 0.3 eV on average."}, "notes": ["Whether the gap is direct is judged in the zone of the magnetic cell, which is twice as large as the crystal's primitive cell and folds its bands.", "Spin–orbit coupling, which is left out, splits a partly filled f shell, and may change this gap markedly.", "The remaining notes are on the crystal's structure and ground state.", "A partly filled 5f shell has several states in r²SCAN, and a calculation can end in one that is up to 0.1 eV per atom above the lowest, with another gap and another ranking of the magnetic orders.", "The ground state's moments on uranium are the spins alone, without the orbital moments that spin–orbit coupling brings. The real moments on uranium, and their order, may be quite different, or they may vanish.", "r²SCAN puts the filled 5f levels of uranium too high and the empty ones too low, so the real gap may be much wider than r²SCAN's.", "r²SCAN+rVV10 can choose the wrong magnetic order, or give one to a crystal that really has none."], "caution": "The crystal's structure or ground state is in some doubt; see the notes after the results.", "values": {"band_gap_eV": 2.54, "gap_type": "indirect", "least_direct_gap_eV": 2.6, "band_gap_with_spin_orbit_eV": null}, "structure": {"cell": {"a": 7.182, "b": 12.469, "c": 8.032, "beta": 107.54}, "sites": [["K", "4g", 0, 0.1678, 0], ["Y", "4h", 0, 0.3332, 0.5], ["U", "2c", 0, 0, 0.5], ["Se", "4i", 0.2618, 0, 0.296], ["Se", "8j", 0.2338, 0.1658, 0.7046]], "relaxed_in": "r²SCAN+rVV10", "starting_structure": "a calculated one from the Alexandria database"}, "ground_state": {"method": "r²SCAN+rVV10", "program": "dft", "energy_above_hull_meV_per_atom": 11, "band_gap_eV": 0.92, "band_gap_with_spin_orbit_eV": 0.81, "magnetic_order": "antiferromagnetic"}, "notes_on_the_results": {"notes": ["HSE06 with spin–orbit coupling isn't set up here for magnets. The change that the coupling makes in r²SCAN+rVV10 would leave a gap of 2.43 eV, but what it does to this partly filled shell there needn't hold in HSE06.", "The remaining notes are on the crystal's structure and ground state.", "In its magnetic order, a distortion strains the crystal by up to 0.3%, which is averaged out in the structure that is given.", "The ground state's band edges weren't searched for again with spin–orbit coupling, so its gap with that may be too wide."]}, "run_times": {"this_property": ["HSE06 single point with band energies, 2 runs (22 atoms, 18 k-points, bands at 8 k-points, spin-polarised): 2.8 to 3.1 h each on 32 vCPUs (Intel Xeon).", "PBEsol+U single point, 2 runs (22 atoms, 4 k-points, spin-polarised): 39 s to 6.1 min each on 4 vCPUs (Intel Xeon).", "PBEsol+U search for the lowest filling of the orbitals (22 atoms, 4 k-points, spin-polarised, light settings): 11 min on 4 vCPUs (Intel Xeon).", "Together these used 189 vCPU-hours."]}}